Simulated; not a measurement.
{"material": "amorphous Sn₆₁Al₂₃Ge₁₆ oxide", "family": "amorphous oxide semiconductors", "design": {"base": "Sn", "second": "Ge", "second_percent": 16, "third": "Al", "third_percent": 23, "fourth": null, "fourth_percent": 0}, "nominal_atomic_percent": {"Al": 7.97, "Ge": 5.55, "O": 65.34, "Sn": 21.14}, "method": "One cell of this glass, which learned potentials quenched from the melt and DFT then relaxed. One cell's values scatter about the glass's. Springs kept the hot anions from pairing. So fast a quench leaves more disorder than a real glass has, and the composition may really crystallise or unmix. VASP then calculated the cells in r²SCAN+rVV10 at one k-point, without spin. A cell counts as relaxed if no force is over 0.15 eV/Å. A learned potential proposes how the ions follow a strain or a field, and directions in which it slides are pinned. That can leave one cell's modulus a fifth too high. The moduli are Voigt's averages, an upper bound. Neighbours are counted within 1.32 times the cation's usual distance to its three nearest anions, and their means are over the cations. The mean bond length averages each kind of bond's median. The formation energy is from the elements' crystals and molecules, whose runs had their own cutoff and k-meshes, with no correction. The electrons' responses are plain r²SCAN's. The spectrum is of independent electrons on a finer mesh, with the empty bands raised by HSE06's shift. Tauc's line is fitted where α is 30,000 to 200,000 per cm, and no gap is given where it ends well below the cells' lowest transitions. The index is at 633 nm, from ε∞ in a finite field, with that spectrum's dispersion.", "check_against_measurements": {"summary": "Against measurements on dense films and bulk glasses of oxides and oxynitrides, this method's mean error, and its root-mean-square error in a change, were: density 1% low and 5% (45 cases); Young's modulus 18% low and 21% (29 cases); index 1% high and 3% (34 cases); dielectric constant κ 3% low and 37% (76 cases); Tauc gap 13% low and 23% (31 cases, and 1 with no value). Over amorphous materials of all sorts, they were 1% high and 2% for 50 bond lengths, and 1% high and 13% for 53 coordination numbers. No formation energy or thermal conductivity was compared.", "properties": {"density": {"bar": "met", "least_change_taken_as_resolved": "12%"}, "Young's modulus": {"bar": "missed, with an error in a change of 21% (23% among films), against a bar of 11% and 64% for predicting no change", "least_change_taken_as_resolved": "26%"}, "refractive index": {"bar": "missed, with an error in a change of 4.1% among films, against a bar of 3.5% and 19% for predicting no change", "least_change_taken_as_resolved": "7%"}, "dielectric constant κ": {"bar": "missed, with an error in a change of 37% (45% among films), against a bar of 15% and 90% for predicting no change", "least_change_taken_as_resolved": "57%"}, "mean bond length": {"bar": "missed, with an error in a change of 2.7% among films, against a bar of 2% and 22% for predicting no change", "least_change_taken_as_resolved": "4%"}, "mean coordination number": {"bar": "missed, with an error in a change of 13% (15% among films), against a bar of 10% and 69% for predicting no change", "least_change_taken_as_resolved": "17%"}}}, "atoms_in_the_cell": {"Al": 8, "Ge": 5, "O": 66, "Sn": 22}, "density_g_per_cm3": 5.861, "mean_coordination": 5.514, "mean_bond_length_angstrom": 1.992, "formation_energy_ev_per_atom": -2.0, "failures": ["It gave no elastic constants. They came out unstable, which this method's noise can cause."], "structure_from_the_learned_potential": {"cubic_cell_side_angstrom": 10.641, "positions_angstrom": {"Al": [[0.412, 7.757, 5.941], [1.338, 3.192, 2.553], [7.304, 9.25, 5.844], [3.763, 2.154, 0.874], [5.339, 6.047, 5.013], [3.187, 6.369, 7.36], [9.338, 7.735, 8.122], [9.199, 1.845, 10.151]], "Ge": [[3.489, 3.765, 6.011], [1.353, 2.17, 8.89], [3.689, 6.163, 10.054], [5.138, 0.99, 6.716], [3.672, 0.036, 9.558]], "O": [[8.428, 3.36, 0.117], [3.878, 10.317, 6.316], [1.508, 0.191, 5.062], [9.05, 7.393, 5.186], [6.782, 10.355, 0.725], [1.296, 3.75, 8.207], [3.627, 9.858, 3.508], [7.37, 2.852, 2.351], [8.44, 9.792, 4.616], [6.637, 5.905, 6.438], [0.326, 3.111, 4.166], [0.369, 1.702, 10.282], [4.649, 6.904, 8.714], [6.91, 7.841, 9.916], [9.297, 0.411, 0.818], [9.364, 1.654, 5.892], [2.996, 1.772, 9.64], [4.889, 4.275, 4.973], [0.07, 6.817, 7.361], [8.208, 0.719, 9.056], [7.601, 3.521, 4.84], [10.083, 8.431, 9.51], [9.488, 1.124, 3.256], [0.771, 7.039, 4.364], [9.806, 4.684, 6.097], [2.573, 6.567, 0.777], [5.214, 4.155, 2.355], [2.599, 9.589, 8.817], [3.774, 2.275, 7.208], [1.54, 9.167, 0.67], [8.571, 6.11, 8.377], [1.009, 1.05, 7.639], [6.354, 4.612, 9.352], [7.849, 8.662, 7.545], [1.754, 4.92, 3.06], [4.115, 6.651, 3.701], [5.089, 8.388, 1.8], [9.417, 5.278, 3.528], [5.036, 5.974, 0.794], [3.823, 0.231, 0.646], [6.18, 2.41, 7.515], [10.387, 9.49, 2.949], [10.368, 3.435, 1.773], [2.739, 3.445, 1.467], [1.634, 1.322, 2.442], [5.305, 2.516, 10.611], [10.402, 6.775, 1.449], [5.246, 0.045, 8.744], [4.33, 6.956, 6.17], [7.67, 5.625, 1.152], [0.039, 5.468, 9.942], [3.558, 4.429, 9.919], [9.287, 2.947, 8.447], [10.561, 9.388, 6.47], [2.207, 8.214, 6.208], [5.956, 8.566, 5.002], [6.571, 0.415, 3.245], [4.125, 4.75, 7.399], [2.274, 6.718, 8.915], [6.699, 6.121, 3.805], [2.216, 5.159, 6.073], [4.972, 1.533, 4.998], [8.086, 8.255, 2.297], [6.779, 0.204, 6.576], [4.399, 1.64, 2.545], [2.676, 2.885, 4.698]], "Sn": [[3.974, 8.494, 4.959], [6.596, 6.413, 8.455], [7.044, 9.749, 9.448], [10.203, 4.796, 8.085], [9.573, 4.992, 0.859], [4.802, 3.41, 8.754], [10.136, 0.122, 4.932], [8.085, 1.777, 7.308], [8.216, 10.332, 2.443], [0.717, 5.0, 4.748], [3.041, 1.052, 4.075], [8.158, 5.557, 5.189], [5.876, 2.832, 3.755], [1.889, 10.078, 6.992], [0.542, 0.021, 1.36], [5.164, 10.299, 2.076], [9.783, 7.529, 3.209], [6.54, 3.961, 0.721], [0.91, 7.457, 10.412], [3.514, 5.362, 2.222], [9.085, 3.055, 3.467], [6.464, 7.056, 1.959]]}}, "structure_relaxed_by_dft": {"cubic_cell_side_angstrom": 10.636, "positions_angstrom": {"Al": [[0.397, 7.745, 5.94], [1.332, 3.192, 2.54], [7.307, 9.25, 5.84], [3.762, 2.155, 0.871], [5.332, 6.027, 5.006], [3.168, 6.392, 7.34], [9.318, 7.723, 8.14], [9.193, 1.843, 10.141]], "Ge": [[3.481, 3.767, 6.022], [1.361, 2.175, 8.881], [3.683, 6.168, 10.041], [5.134, 0.98, 6.721], [3.662, 0.029, 9.561]], "O": [[8.421, 3.357, 0.111], [3.874, 10.298, 6.319], [1.516, 0.189, 5.058], [9.056, 7.386, 5.181], [6.772, 10.358, 0.73], [1.303, 3.752, 8.183], [3.631, 9.852, 3.514], [7.369, 2.855, 2.349], [8.443, 9.787, 4.609], [6.637, 5.896, 6.433], [0.322, 3.108, 4.159], [0.369, 1.701, 10.274], [4.644, 6.922, 8.705], [6.9, 7.841, 9.918], [9.287, 0.404, 0.806], [9.374, 1.643, 5.893], [2.997, 1.772, 9.647], [4.884, 4.262, 4.974], [0.052, 6.815, 7.367], [8.209, 0.718, 9.04], [7.597, 3.5, 4.854], [10.065, 8.419, 9.529], [9.483, 1.127, 3.248], [0.774, 7.037, 4.363], [9.804, 4.686, 6.093], [2.572, 6.572, 0.781], [5.215, 4.148, 2.355], [2.582, 9.576, 8.817], [3.772, 2.268, 7.218], [1.543, 9.169, 0.661], [8.556, 6.096, 8.393], [1.025, 1.04, 7.639], [6.342, 4.617, 9.349], [7.845, 8.649, 7.538], [1.756, 4.918, 3.057], [4.114, 6.647, 3.699], [5.091, 8.39, 1.803], [9.401, 5.272, 3.52], [5.039, 5.978, 0.79], [3.82, 0.228, 0.653], [6.176, 2.414, 7.515], [10.403, 9.488, 2.943], [10.362, 3.44, 1.764], [2.74, 3.443, 1.47], [1.637, 1.327, 2.441], [5.301, 2.517, 10.605], [10.401, 6.767, 1.451], [5.24, 0.03, 8.735], [4.348, 6.954, 6.166], [7.667, 5.626, 1.142], [0.046, 5.456, 9.938], [3.55, 4.43, 9.916], [9.28, 2.949, 8.439], [10.562, 9.382, 6.456], [2.209, 8.179, 6.223], [5.961, 8.576, 4.986], [6.571, 0.43, 3.254], [4.124, 4.76, 7.401], [2.267, 6.724, 8.904], [6.697, 6.112, 3.802], [2.218, 5.173, 6.066], [4.96, 1.529, 5.003], [8.084, 8.255, 2.295], [6.782, 0.206, 6.571], [4.395, 1.642, 2.543], [2.661, 2.885, 4.712]], "Sn": [[3.982, 8.488, 4.959], [6.582, 6.416, 8.446], [7.043, 9.751, 9.453], [10.198, 4.795, 8.08], [9.562, 4.992, 0.852], [4.794, 3.41, 8.752], [10.141, 0.123, 4.918], [8.077, 1.786, 7.293], [8.211, 10.331, 2.441], [0.722, 4.994, 4.744], [3.04, 1.058, 4.071], [8.155, 5.554, 5.184], [5.875, 2.819, 3.753], [1.887, 10.058, 6.984], [0.545, 0.032, 1.345], [5.16, 10.3, 2.086], [9.785, 7.534, 3.203], [6.536, 3.961, 0.716], [0.915, 7.449, 10.415], [3.516, 5.357, 2.215], [9.078, 3.057, 3.461], [6.462, 7.052, 1.958]]}}, "run_times": ["melt and quench on the learned potential PET-MAD-S 1.6 (with VASP's single points, to correct its pressure), 6 runs (98 to 101 atoms): 2,113 to 5,078 s each on 16 vCPUs (AMD EPYC, Intel Xeon).", "r²SCAN+rVV10 relaxation in VASP, 6 runs (98 to 101 atoms): 427 to 757 s each on 16 vCPUs (AMD EPYC, Intel Xeon).", "r²SCAN response to a field in VASP, 4 runs (98 to 101 atoms): 1,243 to 2,356 s each on 16 vCPUs (AMD EPYC).", "r²SCAN+rVV10 force constants in VASP, 4 runs (98 to 101 atoms): 852 to 1,578 s each on 16 vCPUs (AMD EPYC, Intel Xeon).", "r²SCAN+rVV10 elastic constants in VASP, 5 runs (98 to 101 atoms): 1,865 to 3,131 s each on 16 vCPUs (AMD EPYC, Intel Xeon).", "HSE06 levels in VASP, 4 runs (98 to 101 atoms): 223 to 267 s each on 16 vCPUs (AMD EPYC).", "r²SCAN optical spectrum in VASP, 4 runs (98 to 101 atoms): 931 to 2,336 s each on 16 vCPUs (AMD EPYC, Intel Xeon).", "r²SCAN+rVV10 elastic constants in VASP, with no result: 2,192 s on 16 vCPUs (AMD EPYC)."]}